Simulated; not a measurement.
{"formula": "RuBr3F", "space_group": "P2/c", "property": "plasma frequency and Fermi velocity", "method": {"name": "r²SCAN+rVV10", "program": "The DFT code and BoltzTraP2 26.3.1", "known_error": "In our tests on 28 metals, its plasma frequencies missed the measured ones by 13% in the median and were mostly too high, most of all in the magnets Fe and FeSn, at 1.7 and 2.6 times the measured."}, "notes": ["BoltzTraP2 interpolated the bands from 3698 irreducible k-points. The sums over the Fermi surface are at 300 K, without spin–orbit coupling. The plasma frequency is Drude's, unscreened. All electrons are taken to have one mean free path λ, which isn't calculated. Correlations that make electrons heavier are left out.", "These are the figures of the magnetic order that is given, and can change much with that order.", "The remaining notes are on the crystal's structure and ground state.", "Without a U, r²SCAN+rVV10 can turn an insulating oxide or halide with moments into a metal.", "r²SCAN+rVV10 can give a metal moments that are too large, or that the real one lacks, and can choose the wrong order."], "caution": "Some of these results are doubtful; see the notes after them.", "values": {"plasma_frequency_eV": 1.37, "rms_fermi_velocity_1e5_m_per_s": 2.1, "resistivity_times_mean_free_path_1e-16_ohm_m2": 90.6, "lowest_plasma_frequency_eV": 0.38, "highest_plasma_frequency_eV": 2.29, "resistivity_times_mean_free_path_along_best_axis_1e-16_ohm_m2": 42.5, "resistivity_times_mean_free_path_along_worst_axis_1e-16_ohm_m2": 266}, "structure": {"cell": {"a": 6.496, "b": 8.301, "c": 10.916, "beta": 94.84}, "sites": [["Ru", "4g", 0.0763, 0.1595, 0.1098], ["Br", "4g", 0.0036, 0.4502, 0.1233], ["Br", "4g", 0.1123, 0.1407, 0.5933], ["Br", "4g", 0.4023, 0.2004, 0.0376], ["F", "4g", 0.1832, 0.135, 0.2919]], "relaxed_in": "r²SCAN+rVV10", "starting_structure": "a calculated one from the Alexandria database"}, "ground_state": {"method": "r²SCAN+rVV10", "program": "dft", "energy_above_hull_meV_per_atom": 117, "magnetic_order": "antiferromagnetic"}, "notes_on_the_results": {"notes": ["The plasma frequency is 2.29 eV along c, 0.49 along b and 0.38 normal to the bc plane, with a root mean square of 1.37. On their own k-mesh, these sums have 0.48 states per eV and atom at the Fermi level.", "The resistivity times λ is 42.5 × 10⁻¹⁶ Ω m² along c, 171 along b and 266 normal to the bc plane, with a harmonic mean of 90.6.", "Its free electrons move almost only along one direction. Such a metal often opens a gap by a Peierls distortion, which needs a larger cell or less symmetry than the relaxation allows.", "The remaining notes are on the crystal's structure and ground state.", "The ground state leaves out spin–orbit coupling, which is strong on Ru, and can change or remove the moments, and with them the order and any gap."]}, "run_times": {"this_property": ["r²SCAN+rVV10 single point with band energies, 19 runs (20 atoms, 160 k-points, spin-polarised): from 78 s (bands at 463 k-points) to 3.7 min (bands at 450 k-points) on 16 vCPUs, summing to 51 min.", "BoltzTraP2, band interpolation and Boltzmann transport, 4 runs (20 atoms, 10 bands): from 2 s (64 irreducible k-points) to 10 s (1,351 irreducible k-points) on 4 vCPUs (AMD EPYC), summing to 20 s.", "BoltzTraP2, band interpolation and Boltzmann transport (20 atoms, 10 bands, 3,698 irreducible k-points): 26 s on 32 vCPUs (Intel Xeon).", "Together these used 14 vCPU-hours."]}}